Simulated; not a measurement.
{"formula": "C2H2F3NO", "space_group": "P2_12_12_1", "property": "refractive index and optical absorption", "method": {"name": "r²SCAN+rVV10 by independent particles, moved to HSE06's gap, without excitons, local fields, phonons or spin–orbit coupling", "program": "dft", "known_error": "In our tests on three crystals of molecules or rare-gas atoms the refractive index was 6 to 9% too high, partly because their relaxed cells are denser than the measured ones."}, "notes": ["Local fields, which are strong in a molecule or a molecular ion, would lower the index most along its bonds, and can halve the birefringence, though they hardly changed a carbonate's.", "The onsets rest on HSE06's gap, which is too narrow in such crystals, and leave out excitons, which lower a real edge and so take back much of that error, or reverse it. In our two tests, that gap lay 0.3 and 0.4 eV above the measured edge of absorption.", "Coordinates of k are in the reciprocal axes of the conventional cell.", "The remaining notes are on the crystal's structure and ground state.", "In a crystal of molecules, the gap in r²SCAN+rVV10 was typically 35 to 45% narrower than by G₀W₀ in our tests."], "structure": {"cell": {"a": 4.46, "b": 5.735, "c": 14.247}, "sites": [["C", "4a", 0.1782, 0.0293, 0.0704], ["C", "4a", 0.2169, 0.6726, 0.1603], ["H", "4a", 0.074, 0.621, 0.8902], ["H", "4a", 0.1856, 0.8335, 0.5378], ["O", "4a", 0.0959, 0.5301, 0.4329], ["N", "4a", 0.1547, 0.1372, 0.6127], ["F", "4a", 0.0285, 0.55, 0.1057], ["F", "4a", 0.0581, 0.7387, 0.2359], ["F", "4a", 0.0652, 0.4707, 0.689]], "relaxed_in": "r²SCAN+rVV10", "starting_structure": "a measured one from the Crystallography Open Database"}, "values": {"refractive_index_at_long_wavelengths": 1.48, "electronic_permittivity": 2.18, "refractive_index_at_589_nm": 1.49, "refractive_index_at_589_nm_by_polarisation": {"along a": 1.57, "along b": 1.47, "along c": 1.42}, "birefringence_at_long_wavelengths": 0.14, "birefringence_at_589_nm": 0.148, "abbe_number": 71, "onset_of_direct_absorption_at_1_per_μm_eV": 7.05, "onset_above_band_gap_eV": 0.28, "onset_of_direct_absorption_at_10_per_μm_eV": 7.37, "direct_absorption_at_589_nm_per_μm": 0, "efficiency_of_an_ideal_solar_cell_0.5_μm_thick_by_direct_absorption_percent": 0.0}, "ground_state": {"method": "r²SCAN+rVV10", "program": "dft", "energy_above_hull_meV_per_atom": 146, "magnetic_order": "none"}, "notes_on_the_results": {"notes": ["Every transition is moved up by 1.43 eV, which makes the least direct gap 6.79 eV, as in HSE06. That is also its band gap, to within 0.02 eV.", "The transition across r²SCAN+rVV10's least direct gap, at a point near k = (0.14, 0.27, 0), is forbidden or nearly so: its Kane energy 2|p|²/m is under 0.01 eV. The first transition at that point whose mean Kane energy is 1 eV or more lies 0.90 eV higher.", "Some polarisation reaches 1 per μm at 6.82 eV, and at 7.35 eV all of them do, a spread of 0.53 eV. By axis, it is first reached at 7.35 eV along a, 7.06 eV along b and 6.82 eV along c. In between, the strongest absorption falls back to 0.39 per μm, at 6.98 eV.", "Up to 14 eV, the mean ε₂, smoothed by 0.1 eV, has peaks of 3.8 at 7.9 eV, 1.8 at 10.6 eV, 0.84 at 11.3 eV and 1.9 at 13.6 eV.", "The remaining notes are on the crystal's structure and ground state.", "Its volume ends 9% smaller than in the measured structure from which it began. The calculation leaves out thermal and zero-point expansion."]}, "run_times": {"this_property": ["HSE06 single point with band energies (36 atoms, 18 k-points, bands at 8 k-points): 26 s on 16 vCPUs (AMD EPYC).", "r²SCAN+rVV10 single point with independent-particle optics (36 atoms, 48 k-points, 24-point k-mesh for the optics, 172 bands, k·p interpolation between the k-points): 49 s on 16 vCPUs (AMD EPYC).", "r²SCAN+rVV10 single point with independent-particle optics (36 atoms, 48 k-points, 1 k-point for the optics, 60 empty bands): 23 s on 16 vCPUs (AMD EPYC).", "Together these used 26 vCPU-minutes."]}}